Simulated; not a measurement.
{"material": "Mo on diamond(111)", "family": "contacts to diamond", "design": {"semiconductor": "diamond", "face": "(111)", "contact": "Mo", "termination": null}, "name": "Mo on diamond(111)", "semiconductor": "diamond", "semiconductor_face": "(111)", "contact": "Mo", "contact_structure": "bcc", "contact_space_group": "Im-3m", "spin": "none, so any magnetic order is left out", "terminating_element": null, "segregated_element": null, "method": "Periodic cells of alternating semiconductor and contact, each with two interfaces and its own orientation of the contact, which takes the strain. The learned potential PET-MAD chose each cell's endings and arrangement. Our DFT code then relaxed all but the semiconductor's middle in r²SCAN (PAW, 480 eV). A barrier joins r²SCAN's Fermi level to the bulk's HSE06 band edges through the electrostatic potential in that middle, with spin–orbit coupling in the valence edge. It and the interface energy are means of the cell's two interfaces. The interface energy is against the bulk semiconductor and the strained contact, whose strain energy is the learned potential's, at the chemical potentials given, which are in the middle of any range that is left free, and against the pure element for any added atoms. That with no reservoir has each cell at the potentials that favour it least, of those that the two crystals allow. A relaxation has settled once its forces are under 0.12 eV/Å and the next step promises under 0.03 eV, or once they are under 0.35 eV/Å and two steps have gained under 0.03 eV.", "check_against_measurements": {"summary": "This method failed its comparison with measurements on such contacts. Against published hole barriers of 38 contacts on bare or terminated diamond, it was 0.62 eV off (root mean square), and 0.31 eV too high on average. The difference between two contacts or terminations was 0.66 eV off, which ties with the 0.67 eV of predicting none. Compounds and interface energies are unchecked. That comparison came before terminated faces were made to keep their order, and a rerun of most of those cases was no better. The calculated gap is 5.30 eV, against a measured 5.47 (as quoted by Baumann and Nemanich, Journal of Applied Physics 83, 2072, 1998). So these values are this method's, and aren't known to be a real contact's.", "properties": {}}, "notes": ["every interface is clean and at 0 K; the search lets the outer 3 to 4 Å of each crystal mix, which for a reactive metal can take up most or all of the contact, as that may be only 11 Å thick", "the search is short and can miss the lowest arrangement, and the barriers have no image lowering or band bending", "the k-mesh is shifted to leave out the zone's centre, so states at a band's very edge aren't sampled; a negative barrier means that the Fermi level lies in the band, and its size is rough", "VASP supplied the band edges' small steps from the k-mesh to the true extrema, and the spin–orbit shift"], "electron_barrier_eV": 4.28, "hole_barrier_eV": 1.01, "hse06_band_gap_eV": 5.3, "interface_energy_J_per_m2": 3.44, "interface_energy_with_no_reservoir_J_per_m2": 3.44, "values_are": "means over the cells", "cells_without_a_result": 0, "barrier_standard_error_eV": 0.09, "barrier_standard_error_is": "from these cells' scatter", "chemical_potentials_against_the_elements_eV": {"C": 0.0, "Mo": 0.0}, "cells": [{"contact_face": "(110)", "contact_strains_percent": [-0.1, -2.1], "area_angstrom2": 54.9, "formula": "C200Mo48", "electron_barrier_eV": 4.18, "hole_barrier_eV": 1.11, "interface_energy_J_per_m2": 3.4, "k_mesh": [6, 2, 1], "largest_force_eV_per_angstrom": 0.168, "relaxation_settled": true, "thickest_mixed_layer_angstrom": 0.0, "contact_atoms": 48, "contact_atoms_over_3.6_angstrom_from_the_semiconductors": 32, "structure_from_the_learned_potential": {"lattice_angstrom": [[0.0, 4.361, 0.0], [-12.589, 0.0, 0.0], [4.088, 1.038, 34.177]], "species": ["Mo", "Mo", "Mo", "Mo", "Mo", "Mo", "Mo", "Mo", "Mo", "Mo", "Mo", "Mo", "Mo", "Mo", "Mo", "Mo", "C", "C", "C", "C", "C", "C", "C", "C", "C", "C", "C", "C", "C", "C", "C", "C", "C", "C", "C", "C", "C", "C", "C", "C", "C", "C", "C", "C", "C", "C", "C", "C", "C", "C", "C", "C", "C", "C", "C", "C", "C", "C", "C", "C", "C", "C", "C", "C", "C", "C", "C", "C", "C", "C", "C", "C", "C", "C", "C", "C", "C", "C", "C", "C", "C", "C", "C", "C", "C", "C", "C", "C", "C", "C", "C", "C", "C", "C", "C", "C", "C", "C", "C", "C", "C", "C", "C", "C", "C", "C", "C", "C", "C", "C", "C", "C", "C", "C", "C", "C", "C", "C", "C", "C", "C", "C", "C", "C", "C", "C", "C", "C", "C", "C", "C", "C", "C", "C", "C", "C", "C", "C", "C", "C", "C", "C", "C", "C", "C", "C", "C", "C", "C", "C", "C", "C", "C", "C", "C", "C", "C", "C", "C", "C", "C", "C", "C", "C", "C", "C", "C", "C", "C", "C", "C", "C", "C", "C", "C", "C", "C", "C", "C", "C", "C", "C", "C", "C", "C", "C", "C", "C", "C", "C", "C", "C", "C", "C", "C", "C", "C", "C", "C", "C", "C", "C", "C", "C", "C", "C", "C", "C", "C", "C", "C", "C", "C", "C", "C", "C", "Mo", "Mo", "Mo", "Mo", "Mo", "Mo", "Mo", "Mo", "Mo", "Mo", "Mo", "Mo", "Mo", "Mo", "Mo", "Mo", "Mo", "Mo", "Mo", "Mo", "Mo", "Mo", "Mo", "Mo", "Mo", "Mo", "Mo", "Mo", "Mo", "Mo", "Mo", "Mo"], "cartesian_positions_angstrom": [[-5.694, 3.107, -14.715], [-10.404, 0.898, -14.717], [-11.976, 3.117, -14.717], [-7.265, 0.89, -14.713], [-8.835, 3.06, -14.711], [-4.119, 0.97, -14.705], [-0.962, 0.978, -14.705], [-2.541, 3.176, -14.692], [-11.946, 0.944, -12.524], [-5.719, 0.937, -12.518], [-4.154, 3.16, -12.51], [-0.929, 3.168, -12.509], [-10.383, 3.087, -12.489], [-2.539, 1.019, -12.467], [-7.284, 3.081, -12.476], [-8.831, 0.887, -12.455], [-10.074, 4.354, -10.543], [-7.551, 4.359, -10.541], [-8.809, 2.174, -10.539], [-11.345, 2.174, -10.536], [-6.279, 2.173, -10.538], [-5.013, 4.35, -10.526], [-0.027, 4.353, -10.523], [-3.747, 2.171, -10.503], [-1.283, 2.173, -10.501], [-2.518, 4.349, -10.474], [-10.07, 2.896, -10.052], [-11.332, 0.717, -10.051], [-6.291, 0.716, -10.048], [-7.551, 2.898, -10.054], [-8.813, 0.72, -10.046], [-5.026, 2.897, -10.039], [-0.006, 2.9, -10.034], [-3.773, 0.721, -10.005], [-1.267, 0.724, -10.005], [-2.515, 2.903, -9.989], [-11.337, 0.729, -8.474], [-6.287, 0.726, -8.47], [-8.814, 0.726, -8.47], [-10.077, 2.904, -8.476], [-7.553, 2.903, -8.477], [-5.028, 2.908, -8.465], [-0.008, 2.91, -8.463], [-3.77, 0.727, -8.448], [-1.265, 0.729, -8.448], [-2.514, 2.909, -8.442], [-10.076, 1.45, -7.967], [-7.552, 1.451, -7.967], [-5.03, 1.453, -7.959], [-6.293, 3.632, -7.968], [-11.335, 3.634, -7.968], [-8.814, 3.631, -7.971], [-0.004, 1.458, -7.955], [-3.77, 3.634, -7.95], [-2.518, 1.458, -7.935], [-1.262, 3.634, -7.944], [-5.036, 1.452, -6.414], [-10.072, 1.452, -6.418], [-7.555, 1.45, -6.416], [-6.292, 3.628, -6.419], [-3.776, 3.633, -6.41], [-0.004, 1.452, -6.413], [-11.331, 3.627, -6.418], [-2.518, 1.451, -6.402], [-8.808, 3.627, -6.421], [-1.255, 3.636, -6.406], [-6.294, 2.176, -5.904], [-7.548, -0.008, -5.908], [-10.07, -0.006, -5.912], [-11.331, 2.176, -5.904], [-1.259, 2.181, -5.896], [-8.813, 2.179, -5.9], [-5.037, -0.002, -5.904], [-12.586, -0.001, -5.897], [-3.777, 2.178, -5.898], [-2.516, 4.36, -5.89], [-6.294, 2.18, -4.366], [-10.072, -0.006, -4.37], [-7.551, -0.001, -4.366], [-1.257, 2.18, -4.359], [-11.328, 2.178, -4.367], [-5.036, -0.003, -4.368], [0.0, -0.003, -4.364], [-8.812, 2.177, -4.36], [-2.517, -0.003, -4.355], [-3.778, 2.177, -4.366], [-3.778, 0.725, -3.851], [-5.033, 2.904, -3.853], [-1.257, 0.726, -3.848], [-2.52, 2.906, -3.849], [-11.329, 0.721, -3.855], [0.002, 2.905, -3.853], [-8.813, 0.722, -3.855], [-10.072, 2.903, -3.854], [-6.292, 0.728, -3.853], [-7.55, 2.904, -3.854], [-3.777, 0.727, -2.313], [-5.036, 2.907, -2.313], [-1.259, 0.727, -2.313], [-2.518, 2.907, -2.313], [-11.33, 0.727, -2.313], [0.0, 2.907, -2.313], [-8.812, 0.727, -2.313], [-10.071, 2.907, -2.313], [-6.294, 0.727, -2.313], [-7.553, 2.907, -2.313], [-2.518, 1.454, -1.799], [-3.777, 3.634, -1.799], [0.0, 1.454, -1.799], [-1.259, 3.634, -1.799], [-10.071, 1.454, -1.799], [-11.33, 3.634, -1.799], [-7.553, 1.454, -1.799], [-8.812, 3.634, -1.799], [-5.036, 1.454, -1.799], [-6.294, 3.634, -1.799], [-2.518, 1.454, -0.257], [-3.777, 3.634, -0.257], [0.0, 1.454, -0.257], [-1.259, 3.634, -0.257], [-10.071, 1.454, -0.257], [-11.33, 3.634, -0.257], [-7.553, 1.454, -0.257], [-8.812, 3.634, -0.257], [-5.036, 1.454, -0.257], [-6.294, 3.634, -0.257], [-1.259, 2.18, 0.257], [-2.518, 4.361, 0.257], [-11.33, 2.18, 0.257], [0.0, 4.361, 0.257], [-8.812, 2.18, 0.257], [-10.071, 4.361, 0.257], [-6.294, 2.18, 0.257], [-7.553, 4.361, 0.257], [-3.777, 2.18, 0.257], [-5.036, 4.361, 0.257], [-1.259, 2.18, 1.799], [-2.518, 4.361, 1.799], [-11.33, 2.18, 1.799], [0.0, 4.361, 1.799], [-8.812, 2.18, 1.799], [-10.071, 4.361, 1.799], [-6.294, 2.18, 1.799], [-7.553, 4.361, 1.799], [-3.777, 2.18, 1.799], [-5.036, 4.361, 1.799], [0.0, 2.907, 2.313], [-1.259, 0.727, 2.313], [-10.071, 2.907, 2.313], [-11.33, 0.727, 2.313], [-7.553, 2.907, 2.313], [-8.812, 0.727, 2.313], [-5.036, 2.907, 2.313], [-6.294, 0.727, 2.313], [-2.518, 2.907, 2.313], [-3.777, 0.727, 2.313], [-0.002, 2.906, 3.846], [-1.262, 0.726, 3.847], [-10.072, 2.907, 3.853], [-11.33, 0.726, 3.847], [-7.554, 2.911, 3.857], [-8.814, 0.728, 3.856], [-5.038, 2.906, 3.858], [-6.298, 0.726, 3.855], [-2.52, 2.91, 3.854], [-3.781, 0.729, 3.857], [-3.781, 3.634, 4.378], [-11.331, 3.635, 4.362], [-0.0, 1.452, 4.355], [-1.261, 3.636, 4.363], [-7.555, 1.456, 4.374], [-10.071, 1.451, 4.37], [-2.522, 1.454, 4.369], [-5.042, 1.455, 4.374], [-6.296, 3.634, 4.372], [-8.811, 3.637, 4.374], [-0.005, 1.458, 5.893], [-1.255, 3.628, 5.897], [-11.334, 3.632, 5.898], [-3.781, 3.644, 5.925], [-10.071, 1.444, 5.912], [-2.527, 1.447, 5.912], [-6.303, 3.624, 5.923], [-5.025, 1.459, 5.922], [-8.809, 3.639, 5.92], [-7.564, 1.461, 5.923], [-12.591, 4.361, 6.399], [-1.269, 2.175, 6.406], [-11.328, 2.176, 6.403], [-3.771, 2.19, 6.43], [-10.08, -0.009, 6.421], [-2.507, 4.356, 6.419], [-6.294, 2.171, 6.426], [-5.047, 0.006, 6.429], [-7.555, 4.365, 6.432], [-8.82, 2.188, 6.427], [-12.587, 0.003, 7.95], [-11.342, 2.184, 7.96], [-1.249, 2.184, 7.96], [-10.082, 0.008, 7.99], [-2.508, 0.008, 7.993], [-3.774, 2.188, 8.006], [-6.295, 2.193, 8.001], [-5.041, 0.012, 8.008], [-8.821, 2.191, 8.003], [-7.558, 0.013, 8.007], [-12.59, 2.916, 8.434], [-11.356, 0.738, 8.457], [-1.232, 0.736, 8.456], [-2.493, 2.911, 8.474], [-5.033, 2.911, 8.494], [-10.1, 2.915, 8.473], [-7.561, 2.914, 8.494], [-8.832, 0.734, 8.495], [-6.301, 0.738, 8.496], [-3.763, 0.73, 8.489], [-6.31, 2.014, 10.414], [-4.76, 4.181, 10.436], [-0.015, 1.891, 10.435], [-7.865, 4.177, 10.446], [-10.997, 4.1, 10.466], [-1.627, 4.106, 10.468], [-3.193, 1.966, 10.476], [-9.427, 1.963, 10.478], [-0.02, 4.089, 12.651], [-1.598, 1.929, 12.661], [-11.029, 1.928, 12.662], [-6.314, 4.198, 12.669], [-4.743, 2.005, 12.67], [-3.172, 4.149, 12.672], [-9.455, 4.149, 12.673], [-7.883, 2.004, 12.674], [-7.888, 4.163, 14.936], [-9.463, 1.973, 14.933], [-11.037, 4.14, 14.935], [-0.021, 1.952, 14.934], [-1.594, 4.134, 14.935], [-3.169, 1.965, 14.934], [-4.744, 4.157, 14.936], [-6.316, 1.984, 14.936], [-9.467, 4.166, 17.199], [-11.04, 1.986, 17.201], [-0.023, 4.158, 17.201], [-1.596, 1.963, 17.202], [-3.171, 4.134, 17.199], [-4.742, 1.953, 17.199], [-6.314, 4.142, 17.198], [-7.891, 1.974, 17.2]]}, "structure_relaxed_in_r2scan": {"lattice_angstrom": [[0.0, 4.361, 0.0], [-12.589, 0.0, 0.0], [4.128, 1.07, 34.222]], "species": ["Mo", "Mo", "Mo", "Mo", "Mo", "Mo", "Mo", "Mo", "Mo", "Mo", "Mo", "Mo", "Mo", "Mo", "Mo", "Mo", "C", "C", "C", "C", "C", "C", "C", "C", "C", "C", "C", "C", "C", "C", "C", "C", "C", "C", "C", "C", "C", "C", "C", "C", "C", "C", "C", "C", "C", "C", "C", "C", "C", "C", "C", "C", "C", "C", "C", "C", "C", "C", "C", "C", "C", "C", "C", "C", "C", "C", "C", "C", "C", "C", "C", "C", "C", "C", "C", "C", "C", "C", "C", "C", "C", "C", "C", "C", "C", "C", "C", "C", "C", "C", "C", "C", "C", "C", "C", "C", "C", "C", "C", "C", "C", "C", "C", "C", "C", "C", "C", "C", "C", "C", "C", "C", "C", "C", "C", "C", "C", "C", "C", "C", "C", "C", "C", "C", "C", "C", "C", "C", "C", "C", "C", "C", "C", "C", "C", "C", "C", "C", "C", "C", "C", "C", "C", "C", "C", "C", "C", "C", "C", "C", "C", "C", "C", "C", "C", "C", "C", "C", "C", "C", "C", "C", "C", "C", "C", "C", "C", "C", "C", "C", "C", "C", "C", "C", "C", "C", "C", "C", "C", "C", "C", "C", "C", "C", "C", "C", "C", "C", "C", "C", "C", "C", "C", "C", "C", "C", "C", "C", "C", "C", "C", "C", "C", "C", "C", "C", "C", "C", "C", "C", "C", "C", "C", "C", "C", "C", "Mo", "Mo", "Mo", "Mo", "Mo", "Mo", "Mo", "Mo", "Mo", "Mo", "Mo", "Mo", "Mo", "Mo", "Mo", "Mo", "Mo", "Mo", "Mo", "Mo", "Mo", "Mo", "Mo", "Mo", "Mo", "Mo", "Mo", "Mo", "Mo", "Mo", "Mo", "Mo"], "cartesian_positions_angstrom": [[-5.716, 3.098, -14.759], [-10.419, 0.898, -14.757], [-11.985, 3.12, -14.754], [-7.283, 0.882, -14.754], [-8.849, 3.049, -14.744], [-4.14, 0.958, -14.749], [-0.977, 0.971, -14.744], [-2.557, 3.157, -14.722], [-11.957, 0.94, -12.553], [-5.726, 0.922, -12.55], [-4.16, 3.128, -12.558], [-0.949, 3.141, -12.55], [-10.399, 3.099, -12.52], [-2.555, 0.976, -12.513], [-7.287, 3.086, -12.508], [-8.84, 0.891, -12.487], [-10.08, 4.357, -10.559], [-7.548, 4.358, -10.56], [-8.813, 2.177, -10.561], [-11.351, 2.175, -10.554], [-6.278, 2.176, -10.554], [-5.011, 4.353, -10.543], [-0.027, 4.352, -10.54], [-3.756, 2.17, -10.523], [-1.278, 2.17, -10.517], [-2.516, 4.352, -10.502], [-10.074, 2.897, -10.057], [-11.334, 0.718, -10.057], [-6.292, 0.718, -10.058], [-7.552, 2.898, -10.056], [-8.813, 0.718, -10.051], [-5.03, 2.9, -10.046], [-0.006, 2.9, -10.041], [-3.773, 0.72, -10.022], [-1.264, 0.722, -10.019], [-2.518, 2.905, -10.014], [-11.333, 0.727, -8.484], [-6.292, 0.728, -8.485], [-8.812, 0.726, -8.485], [-10.074, 2.91, -8.487], [-7.55, 2.91, -8.488], [-5.033, 2.907, -8.477], [-0.006, 2.906, -8.474], [-3.776, 0.728, -8.466], [-1.261, 0.727, -8.464], [-2.519, 2.907, -8.46], [-10.072, 1.455, -7.98], [-7.553, 1.455, -7.979], [-5.035, 1.454, -7.968], [-6.292, 3.636, -7.975], [-11.335, 3.634, -7.976], [-8.812, 3.632, -7.978], [-0.002, 1.452, -7.968], [-3.778, 3.635, -7.96], [-2.518, 1.454, -7.956], [-1.261, 3.635, -7.958], [-5.038, 1.452, -6.423], [-10.073, 1.453, -6.43], [-7.554, 1.454, -6.428], [-6.294, 3.635, -6.426], [-3.776, 3.632, -6.419], [0.001, 1.451, -6.424], [-11.329, 3.633, -6.427], [-2.519, 1.451, -6.417], [-8.812, 3.633, -6.428], [-1.258, 3.632, -6.418], [-6.295, 2.181, -5.912], [-7.553, -0.0, -5.915], [-10.071, -0.0, -5.915], [-11.331, 2.18, -5.913], [-1.258, 2.177, -5.908], [-8.814, 2.179, -5.915], [-5.034, -0.001, -5.909], [-12.588, -0.002, -5.909], [-3.778, 2.178, -5.906], [-2.517, 4.359, -5.904], [-6.294, 2.179, -4.368], [-10.072, 0.001, -4.37], [-7.554, -0.001, -4.37], [-1.258, 2.176, -4.367], [-11.33, 2.18, -4.369], [-5.036, 0.0, -4.367], [0.001, -0.001, -4.368], [-8.813, 2.179, -4.369], [-2.518, -0.002, -4.364], [-3.777, 2.179, -4.366], [-3.776, 0.726, -3.853], [-5.035, 2.907, -3.854], [-1.258, 0.724, -3.853], [-2.516, 2.905, -3.853], [-11.331, 0.727, -3.855], [-0.001, 2.906, -3.854], [-8.813, 0.725, -3.856], [-10.072, 2.908, -3.856], [-6.295, 0.725, -3.855], [-7.553, 2.905, -3.856], [-3.777, 0.727, -2.313], [-5.036, 2.907, -2.313], [-1.259, 0.727, -2.313], [-2.518, 2.907, -2.313], [-11.33, 0.727, -2.313], [0.0, 2.907, -2.313], [-8.812, 0.727, -2.313], [-10.071, 2.907, -2.313], [-6.294, 0.727, -2.313], [-7.553, 2.907, -2.313], [-2.518, 1.454, -1.799], [-3.777, 3.634, -1.799], [0.0, 1.454, -1.799], [-1.259, 3.634, -1.799], [-10.071, 1.454, -1.799], [-11.33, 3.634, -1.799], [-7.553, 1.454, -1.799], [-8.812, 3.634, -1.799], [-5.036, 1.454, -1.799], [-6.294, 3.634, -1.799], [-2.518, 1.454, -0.257], [-3.777, 3.634, -0.257], [0.0, 1.454, -0.257], [-1.259, 3.634, -0.257], [-10.071, 1.454, -0.257], [-11.33, 3.634, -0.257], [-7.553, 1.454, -0.257], [-8.812, 3.634, -0.257], [-5.036, 1.454, -0.257], [-6.294, 3.634, -0.257], [-1.259, 2.18, 0.257], [-2.518, 4.361, 0.257], [-11.33, 2.18, 0.257], [0.0, 4.361, 0.257], [-8.812, 2.18, 0.257], [-10.071, 4.361, 0.257], [-6.294, 2.18, 0.257], [-7.553, 4.361, 0.257], [-3.777, 2.18, 0.257], [-5.036, 4.361, 0.257], [-1.259, 2.18, 1.799], [-2.518, 4.361, 1.799], [-11.33, 2.18, 1.799], [0.0, 4.361, 1.799], [-8.812, 2.18, 1.799], [-10.071, 4.361, 1.799], [-6.294, 2.18, 1.799], [-7.553, 4.361, 1.799], [-3.777, 2.18, 1.799], [-5.036, 4.361, 1.799], [0.0, 2.907, 2.313], [-1.259, 0.727, 2.313], [-10.071, 2.907, 2.313], [-11.33, 0.727, 2.313], [-7.553, 2.907, 2.313], [-8.812, 0.727, 2.313], [-5.036, 2.907, 2.313], [-6.294, 0.727, 2.313], [-2.518, 2.907, 2.313], [-3.777, 0.727, 2.313], [0.001, 2.911, 3.852], [-1.261, 0.724, 3.853], [-10.068, 2.906, 3.854], [-11.331, 0.728, 3.852], [-7.554, 2.907, 3.858], [-8.811, 0.727, 3.856], [-5.035, 2.909, 3.858], [-6.293, 0.728, 3.859], [-2.521, 2.907, 3.854], [-3.777, 0.727, 3.855], [-3.777, 3.635, 4.371], [-11.325, 3.635, 4.364], [-0.002, 1.456, 4.361], [-1.262, 3.632, 4.366], [-7.553, 1.454, 4.375], [-10.07, 1.453, 4.368], [-2.519, 1.453, 4.368], [-5.034, 1.454, 4.373], [-6.295, 3.634, 4.374], [-8.812, 3.635, 4.372], [0.002, 1.452, 5.901], [-1.259, 3.632, 5.906], [-11.329, 3.632, 5.905], [-3.774, 3.633, 5.92], [-10.07, 1.452, 5.912], [-2.516, 1.453, 5.913], [-6.293, 3.636, 5.924], [-5.034, 1.456, 5.924], [-8.814, 3.635, 5.921], [-7.557, 1.454, 5.926], [-12.588, 4.359, 6.405], [-1.257, 2.178, 6.409], [-11.328, 2.178, 6.41], [-3.772, 2.18, 6.431], [-10.075, -0.0, 6.422], [-2.514, 4.361, 6.421], [-6.296, 2.181, 6.431], [-5.031, 0.001, 6.432], [-7.555, 4.36, 6.433], [-8.818, 2.182, 6.431], [-12.586, 0.004, 7.959], [-11.332, 2.187, 7.966], [-1.253, 2.187, 7.965], [-10.075, 0.008, 7.99], [-2.511, 0.01, 7.989], [-3.772, 2.189, 8.004], [-6.294, 2.19, 7.997], [-5.035, 0.011, 8.002], [-8.815, 2.191, 8.004], [-7.554, 0.01, 8.002], [-12.587, 2.917, 8.448], [-11.347, 0.739, 8.468], [-1.236, 0.738, 8.467], [-2.491, 2.917, 8.488], [-5.027, 2.912, 8.504], [-10.095, 2.917, 8.489], [-7.56, 2.912, 8.506], [-8.83, 0.733, 8.501], [-6.295, 0.732, 8.508], [-3.757, 0.731, 8.501], [-6.303, 2.017, 10.433], [-4.75, 4.174, 10.46], [-0.004, 1.932, 10.46], [-7.862, 4.179, 10.461], [-10.992, 4.136, 10.502], [-1.615, 4.131, 10.5], [-3.186, 1.97, 10.497], [-9.418, 1.984, 10.501], [-0.003, 4.11, 12.669], [-1.586, 1.939, 12.693], [-11.011, 1.945, 12.694], [-6.298, 4.22, 12.69], [-4.73, 2.014, 12.702], [-3.164, 4.152, 12.701], [-9.432, 4.165, 12.706], [-7.866, 2.021, 12.702], [-7.874, 4.192, 14.965], [-9.447, 2.002, 14.962], [-11.019, 4.16, 14.954], [-0.007, 1.962, 14.944], [-1.581, 4.14, 14.953], [-3.154, 1.974, 14.955], [-4.723, 4.173, 14.958], [-6.301, 2.01, 14.952], [-9.441, 4.199, 17.217], [-11.017, 2.013, 17.226], [-0.002, 4.175, 17.214], [-1.576, 1.974, 17.206], [-3.147, 4.145, 17.204], [-4.723, 1.968, 17.216], [-6.299, 4.167, 17.21], [-7.869, 2.005, 17.213]]}}, {"contact_face": "(110)", "contact_strains_percent": [2.7, -2.1], "area_angstrom2": 49.4, "formula": "C198Mo42", "electron_barrier_eV": 4.21, "hole_barrier_eV": 1.09, "interface_energy_J_per_m2": 3.44, "k_mesh": [6, 2, 1], "largest_force_eV_per_angstrom": 0.322, "relaxation_settled": true, "thickest_mixed_layer_angstrom": 0.0, "contact_atoms": 42, "contact_atoms_over_3.6_angstrom_from_the_semiconductors": 28, "structure_from_the_learned_potential": {"lattice_angstrom": [[0.0, 4.361, 0.0], [-11.33, -2.18, 0.0], [-3.42, -0.43, 36.106]], "species": ["Mo", "Mo", "Mo", "Mo", "Mo", "Mo", "Mo", "Mo", "Mo", "Mo", "Mo", "Mo", "Mo", "Mo", "C", "C", "C", "C", "C", "C", "C", "C", "C", "C", "C", "C", "C", "C", "C", "C", "C", "C", "C", "C", "C", "C", "C", "C", "C", "C", "C", "C", "C", "C", "C", "C", "C", "C", "C", "C", "C", "C", "C", "C", "C", "C", "C", "C", "C", "C", "C", "C", "C", "C", "C", "C", "C", "C", "C", "C", "C", "C", "C", "C", "C", "C", "C", "C", "C", "C", "C", "C", "C", "C", "C", "C", "C", "C", "C", "C", "C", "C", "C", "C", "C", "C", "C", "C", "C", "C", "C", "C", "C", "C", "C", "C", "C", "C", "C", "C", "C", "C", "C", "C", "C", "C", "C", "C", "C", "C", "C", "C", "C", "C", "C", "C", "C", "C", "C", "C", "C", "C", "C", "C", "C", "C", "C", "C", "C", "C", "C", "C", "C", "C", "C", "C", "C", "C", "C", "C", "C", "C", "C", "C", "C", "C", "C", "C", "C", "C", "C", "C", "C", "C", "C", "C", "C", "C", "C", "C", "C", "C", "C", "C", "C", "C", "C", "C", "C", "C", "C", "C", "C", "C", "C", "C", "C", "C", "C", "C", "C", "C", "C", "C", "C", "C", "C", "C", "C", "C", "C", "C", "C", "C", "C", "C", "C", "C", "C", "C", "C", "C", "Mo", "Mo", "Mo", "Mo", "Mo", "Mo", "Mo", "Mo", "Mo", "Mo", "Mo", "Mo", "Mo", "Mo", "Mo", "Mo", "Mo", "Mo", "Mo", "Mo", "Mo", "Mo", "Mo", "Mo", "Mo", "Mo", "Mo", "Mo"], "cartesian_positions_angstrom": [[-8.088, 0.928, -14.688], [-3.237, 3.107, -14.685], [-6.474, 3.074, -14.676], [-4.852, 0.893, -14.676], [-9.703, -1.209, -14.679], [-1.622, 0.97, -14.676], [-11.328, 0.996, -14.664], [-9.672, 0.984, -12.511], [-3.258, 0.94, -12.509], [-1.653, 3.164, -12.507], [-8.065, -1.241, -12.512], [-11.325, -1.154, -12.47], [-4.874, 3.078, -12.448], [-6.448, 0.897, -12.449], [-7.564, -0.006, -10.54], [-3.761, 2.18, -10.54], [-6.297, 2.172, -10.535], [-5.032, -0.011, -10.534], [-8.84, 2.176, -10.53], [-2.493, -0.006, -10.531], [-10.1, -0.009, -10.513], [-1.224, 2.17, -10.512], [-11.33, 2.178, -10.488], [-7.558, 2.896, -10.049], [-5.035, 2.89, -10.044], [-3.772, 0.721, -10.052], [-6.291, 0.712, -10.044], [-8.819, 0.72, -10.04], [-2.502, 2.901, -10.038], [-10.081, -1.454, -10.009], [-1.251, 0.725, -10.01], [0.002, 2.914, -9.997], [-7.553, 2.907, -8.469], [-6.295, 0.722, -8.469], [-5.026, 2.904, -8.468], [-8.813, 0.726, -8.466], [-3.779, 0.728, -8.473], [-2.516, 2.908, -8.463], [-10.069, -1.454, -8.454], [-1.261, 0.73, -8.455], [-0.002, 2.913, -8.446], [-6.29, -0.732, -7.97], [-7.553, 1.452, -7.97], [-3.773, -0.721, -7.968], [-5.038, 1.452, -7.965], [-8.812, -0.726, -7.96], [-2.521, 1.454, -7.963], [-10.068, 1.452, -7.949], [-1.264, 3.637, -7.948], [-11.33, -0.728, -7.942], [-7.546, 1.448, -6.419], [-5.039, 1.455, -6.414], [-3.777, -0.726, -6.42], [-6.292, -0.726, -6.422], [-2.519, 1.456, -6.417], [-8.81, -0.724, -6.414], [-10.063, 1.455, -6.408], [-0.006, 1.447, -6.401], [-1.264, 3.635, -6.41], [-3.777, 2.181, -5.909], [-6.296, 2.186, -5.909], [-5.035, 0.001, -5.911], [-2.522, 0.002, -5.901], [-7.55, -0.005, -5.905], [-8.802, 2.182, -5.902], [-1.263, 2.184, -5.895], [-10.075, -0.001, -5.901], [-11.33, -2.189, -5.896], [-3.78, 2.182, -4.367], [-6.293, 2.18, -4.368], [-1.259, 2.178, -4.358], [0.003, -0.002, -4.36], [-5.033, 0.004, -4.369], [-10.071, 0.003, -4.362], [-7.55, -0.003, -4.364], [-2.518, -0.005, -4.363], [-8.812, 2.178, -4.363], [-5.037, 2.911, -3.854], [-2.518, 2.904, -3.85], [-3.772, 0.727, -3.855], [-0.0, 2.908, -3.849], [-1.258, 0.722, -3.852], [-8.808, 0.725, -3.852], [-10.069, -1.452, -3.854], [-6.293, 0.726, -3.854], [-7.553, -1.457, -3.853], [-5.036, 2.907, -2.313], [-2.518, 2.907, -2.313], [-3.777, 0.727, -2.313], [0.0, 2.907, -2.313], [-1.259, 0.727, -2.313], [-8.812, 0.727, -2.313], [-10.071, -1.454, -2.313], [-6.294, 0.727, -2.313], [-7.553, -1.454, -2.313], [-3.777, -0.727, -1.799], [-1.259, 3.634, -1.799], [-2.518, 1.454, -1.799], [-10.071, 1.454, -1.799], [0.0, 1.454, -1.799], [-7.553, 1.454, -1.799], [-8.812, -0.727, -1.799], [-5.036, 1.454, -1.799], [-6.294, -0.727, -1.799], [-3.777, -0.727, -0.257], [-1.259, 3.634, -0.257], [-2.518, 1.454, -0.257], [-10.071, 1.454, -0.257], [0.0, 1.454, -0.257], [-7.553, 1.454, -0.257], [-8.812, -0.727, -0.257], [-5.036, 1.454, -0.257], [-6.294, -0.727, -0.257], [-2.518, 0.0, 0.257], [0.0, 4.361, 0.257], [-1.259, 2.18, 0.257], [-8.812, 2.18, 0.257], [-10.071, 0.0, 0.257], [-6.294, 2.18, 0.257], [-7.553, 0.0, 0.257], [-3.777, 2.18, 0.257], [-5.036, 0.0, 0.257], [-2.518, 0.0, 1.799], [0.0, 4.361, 1.799], [-1.259, 2.18, 1.799], [-8.812, 2.18, 1.799], [-10.071, 0.0, 1.799], [-6.294, 2.18, 1.799], [-7.553, 0.0, 1.799], [-3.777, 2.18, 1.799], [-5.036, 0.0, 1.799], [-1.259, 0.727, 2.313], [-10.071, -1.454, 2.313], [0.0, 2.907, 2.313], [-7.553, -1.454, 2.313], [-8.812, 0.727, 2.313], [-5.036, 2.907, 2.313], [-6.294, 0.727, 2.313], [-2.518, 2.907, 2.313], [-3.777, 0.727, 2.313], [-1.262, 0.722, 3.853], [-10.072, -1.457, 3.853], [-0.002, 2.9, 3.854], [-7.56, -1.459, 3.853], [-8.815, 0.728, 3.853], [-5.036, 2.902, 3.852], [-6.297, 0.719, 3.852], [-2.522, 2.904, 3.85], [-3.781, 0.727, 3.851], [-10.075, 1.451, 4.373], [-7.555, 1.448, 4.368], [-3.777, 3.634, 4.368], [-2.52, 1.452, 4.365], [-6.298, -0.734, 4.369], [-8.817, -0.725, 4.37], [-5.041, 1.449, 4.369], [-0.002, 1.446, 4.374], [-1.26, 3.628, 4.369], [-6.3, -0.726, 5.907], [-5.044, 1.452, 5.906], [-3.779, 3.626, 5.905], [-7.552, 1.458, 5.907], [-10.07, 1.45, 5.915], [-8.813, -0.724, 5.912], [-2.516, 1.445, 5.906], [-1.258, 3.631, 5.912], [-11.328, -0.725, 5.915], [-5.037, -0.001, 6.412], [-6.297, 2.184, 6.425], [-3.777, 2.171, 6.417], [-7.556, 0.005, 6.423], [-11.33, -2.179, 6.423], [-2.519, -0.008, 6.423], [-10.072, -0.001, 6.431], [-1.26, 2.176, 6.424], [-8.813, 2.182, 6.427], [-5.038, -0.007, 7.951], [-6.3, 2.176, 7.964], [-3.777, 2.172, 7.958], [-7.557, -0.001, 7.968], [-2.518, -0.005, 7.968], [-11.333, -2.183, 7.974], [-1.262, 2.178, 7.975], [-8.814, 2.175, 7.978], [-10.072, -0.002, 7.979], [-5.035, 2.898, 8.461], [-6.295, 0.719, 8.467], [-3.777, 0.716, 8.464], [-2.523, 2.905, 8.476], [-7.556, -1.453, 8.479], [-10.072, -1.454, 8.479], [-1.263, 0.724, 8.478], [-8.813, 0.723, 8.484], [-0.003, 2.905, 8.481], [-5.039, 2.896, 10.009], [-6.288, 0.721, 10.025], [-3.785, 0.721, 10.022], [-7.545, -1.449, 10.055], [-2.528, 2.912, 10.052], [-10.072, -1.441, 10.055], [-1.263, 0.734, 10.059], [-0.004, 2.916, 10.057], [-8.812, 0.737, 10.063], [-5.037, 1.45, 10.498], [-6.266, -0.728, 10.522], [-3.809, -0.728, 10.521], [-7.53, 1.456, 10.538], [-2.543, 1.456, 10.539], [-8.802, -0.723, 10.547], [-10.075, 1.461, 10.544], [-0.003, 1.458, 10.546], [-1.273, 3.637, 10.55], [-0.152, 2.727, 12.464], [-9.904, -1.635, 12.465], [-5.024, 0.424, 12.49], [-1.769, 0.507, 12.521], [-6.678, 2.643, 12.522], [-8.286, 0.506, 12.522], [-3.373, 2.645, 12.522], [-5.03, 2.63, 14.677], [-6.654, 0.471, 14.688], [-3.406, 0.475, 14.689], [-9.883, 0.545, 14.689], [-0.176, 0.547, 14.689], [-8.269, 2.692, 14.698], [-1.791, 2.697, 14.699], [-1.792, 0.513, 16.934], [-3.411, 2.681, 16.935], [-5.031, 0.491, 16.935], [-6.651, 2.673, 16.936], [-8.27, 0.504, 16.935], [-9.89, -1.665, 16.937], [-0.173, 2.7, 16.937], [-3.416, 0.522, 19.183], [-5.036, 2.693, 19.183], [-6.654, 0.499, 19.184], [-8.273, 2.672, 19.182], [-9.885, 0.495, 19.182], [-0.176, 0.506, 19.183], [-1.796, 2.699, 19.182]]}, "structure_relaxed_in_r2scan": {"lattice_angstrom": [[0.0, 4.361, 0.0], [-11.33, -2.18, 0.0], [-3.455, -0.37, 36.131]], "species": ["Mo", "Mo", "Mo", "Mo", "Mo", "Mo", "Mo", "Mo", "Mo", "Mo", "Mo", "Mo", "Mo", "Mo", "C", "C", "C", "C", "C", "C", "C", "C", "C", "C", "C", "C", "C", "C", "C", "C", "C", "C", "C", "C", "C", "C", "C", "C", "C", "C", "C", "C", "C", "C", "C", "C", "C", "C", "C", "C", "C", "C", "C", "C", "C", "C", "C", "C", "C", "C", "C", "C", "C", "C", "C", "C", "C", "C", "C", "C", "C", "C", "C", "C", "C", "C", "C", "C", "C", "C", "C", "C", "C", "C", "C", "C", "C", "C", "C", "C", "C", "C", "C", "C", "C", "C", "C", "C", "C", "C", "C", "C", "C", "C", "C", "C", "C", "C", "C", "C", "C", "C", "C", "C", "C", "C", "C", "C", "C", "C", "C", "C", "C", "C", "C", "C", "C", "C", "C", "C", "C", "C", "C", "C", "C", "C", "C", "C", "C", "C", "C", "C", "C", "C", "C", "C", "C", "C", "C", "C", "C", "C", "C", "C", "C", "C", "C", "C", "C", "C", "C", "C", "C", "C", "C", "C", "C", "C", "C", "C", "C", "C", "C", "C", "C", "C", "C", "C", "C", "C", "C", "C", "C", "C", "C", "C", "C", "C", "C", "C", "C", "C", "C", "C", "C", "C", "C", "C", "C", "C", "C", "C", "C", "C", "C", "C", "C", "C", "C", "C", "C", "C", "Mo", "Mo", "Mo", "Mo", "Mo", "Mo", "Mo", "Mo", "Mo", "Mo", "Mo", "Mo", "Mo", "Mo", "Mo", "Mo", "Mo", "Mo", "Mo", "Mo", "Mo", "Mo", "Mo", "Mo", "Mo", "Mo", "Mo", "Mo"], "cartesian_positions_angstrom": [[-8.059, 0.917, -14.704], [-3.227, 3.094, -14.718], [-6.447, 3.061, -14.703], [-4.834, 0.88, -14.713], [-9.682, -1.232, -14.703], [-1.606, 0.941, -14.706], [-11.311, 0.956, -14.689], [-9.667, 0.942, -12.54], [-3.24, 0.921, -12.53], [-1.622, 3.112, -12.543], [-8.041, -1.254, -12.522], [-11.305, -1.227, -12.512], [-4.844, 3.083, -12.489], [-6.427, 0.902, -12.481], [-7.568, -0.005, -10.554], [-3.76, 2.177, -10.553], [-6.3, 2.174, -10.556], [-5.036, -0.009, -10.556], [-8.839, 2.172, -10.544], [-2.494, -0.008, -10.539], [-10.09, -0.009, -10.522], [-1.236, 2.174, -10.517], [-11.33, 2.172, -10.501], [-7.558, 2.896, -10.058], [-5.037, 2.894, -10.052], [-3.778, 0.717, -10.06], [-6.296, 0.718, -10.05], [-8.816, 0.719, -10.047], [-2.511, 2.899, -10.044], [-10.076, -1.456, -10.02], [-1.254, 0.725, -10.021], [0.004, 2.908, -10.009], [-7.556, 2.906, -8.483], [-6.297, 0.72, -8.48], [-5.04, 2.898, -8.482], [-8.811, 0.728, -8.479], [-3.773, 0.719, -8.484], [-2.516, 2.903, -8.476], [-10.07, -1.448, -8.462], [-1.258, 0.726, -8.463], [-0.001, 2.913, -8.454], [-6.296, -0.732, -7.973], [-7.552, 1.453, -7.973], [-3.78, -0.736, -7.979], [-5.034, 1.444, -7.98], [-8.809, -0.724, -7.966], [-2.518, 1.45, -7.966], [-10.065, 1.456, -7.961], [-1.265, 3.633, -7.952], [-11.331, -0.724, -7.954], [-7.551, 1.452, -6.425], [-5.034, 1.452, -6.431], [-3.781, -0.728, -6.43], [-6.292, -0.73, -6.424], [-2.526, 1.452, -6.42], [-8.81, -0.731, -6.421], [-10.068, 1.449, -6.418], [0.0, 1.452, -6.414], [-1.262, 3.632, -6.409], [-3.78, 2.182, -5.911], [-6.292, 2.177, -5.912], [-5.035, -0.0, -5.913], [-2.525, -0.002, -5.91], [-7.552, -0.003, -5.914], [-8.809, 2.176, -5.909], [-1.264, 2.175, -5.906], [-10.068, -0.004, -5.903], [-11.327, -2.184, -5.904], [-3.773, 2.181, -4.368], [-6.295, 2.179, -4.369], [-1.263, 2.18, -4.366], [-0.004, -0.008, -4.365], [-5.036, -0.005, -4.37], [-10.068, -0.009, -4.363], [-7.551, 0.001, -4.372], [-2.519, 0.006, -4.369], [-8.808, 2.179, -4.367], [-5.035, 2.902, -3.855], [-2.517, 2.913, -3.854], [-3.781, 0.728, -3.854], [0.001, 2.899, -3.853], [-1.258, 0.728, -3.851], [-8.812, 0.724, -3.854], [-10.072, -1.464, -3.853], [-6.292, 0.725, -3.854], [-7.551, -1.451, -3.854], [-5.036, 2.907, -2.313], [-2.518, 2.907, -2.313], [-3.777, 0.727, -2.313], [0.0, 2.907, -2.313], [-1.259, 0.727, -2.313], [-8.812, 0.727, -2.313], [-10.071, -1.454, -2.313], [-6.294, 0.727, -2.313], [-7.553, -1.454, -2.313], [-3.777, -0.727, -1.799], [-1.259, 3.634, -1.799], [-2.518, 1.454, -1.799], [-10.071, 1.454, -1.799], [0.0, 1.454, -1.799], [-7.553, 1.454, -1.799], [-8.812, -0.727, -1.799], [-5.036, 1.454, -1.799], [-6.294, -0.727, -1.799], [-3.777, -0.727, -0.257], [-1.259, 3.634, -0.257], [-2.518, 1.454, -0.257], [-10.071, 1.454, -0.257], [0.0, 1.454, -0.257], [-7.553, 1.454, -0.257], [-8.812, -0.727, -0.257], [-5.036, 1.454, -0.257], [-6.294, -0.727, -0.257], [-2.518, 0.0, 0.257], [0.0, 4.361, 0.257], [-1.259, 2.18, 0.257], [-8.812, 2.18, 0.257], [-10.071, 0.0, 0.257], [-6.294, 2.18, 0.257], [-7.553, 0.0, 0.257], [-3.777, 2.18, 0.257], [-5.036, 0.0, 0.257], [-2.518, 0.0, 1.799], [0.0, 4.361, 1.799], [-1.259, 2.18, 1.799], [-8.812, 2.18, 1.799], [-10.071, 0.0, 1.799], [-6.294, 2.18, 1.799], [-7.553, 0.0, 1.799], [-3.777, 2.18, 1.799], [-5.036, 0.0, 1.799], [-1.259, 0.727, 2.313], [-10.071, -1.454, 2.313], [0.0, 2.907, 2.313], [-7.553, -1.454, 2.313], [-8.812, 0.727, 2.313], [-5.036, 2.907, 2.313], [-6.294, 0.727, 2.313], [-2.518, 2.907, 2.313], [-3.777, 0.727, 2.313], [-1.259, 0.733, 3.855], [-10.075, -1.46, 3.856], [-0.003, 2.911, 3.856], [-7.552, -1.461, 3.854], [-8.81, 0.713, 3.855], [-5.039, 2.913, 3.852], [-6.294, 0.726, 3.852], [-2.518, 2.914, 3.855], [-3.78, 0.731, 3.852], [-10.066, 1.445, 4.37], [-7.556, 1.446, 4.371], [-3.779, 3.638, 4.365], [-2.52, 1.458, 4.367], [-6.299, -0.726, 4.37], [-8.813, -0.74, 4.373], [-5.039, 1.459, 4.365], [0.002, 1.457, 4.372], [-1.26, 3.641, 4.372], [-6.297, -0.727, 5.91], [-5.034, 1.458, 5.905], [-3.774, 3.642, 5.905], [-7.558, 1.454, 5.912], [-10.069, 1.458, 5.914], [-8.816, -0.723, 5.915], [-2.515, 1.457, 5.909], [-1.257, 3.635, 5.915], [-11.329, -0.726, 5.916], [-5.037, 0.003, 6.418], [-6.297, 2.179, 6.421], [-3.774, 2.187, 6.416], [-7.557, -0.0, 6.424], [-11.328, -2.18, 6.431], [-2.513, 0.004, 6.422], [-10.073, 0.006, 6.431], [-1.257, 2.181, 6.431], [-8.813, 2.185, 6.428], [-5.036, 0.001, 7.958], [-6.298, 2.178, 7.963], [-3.774, 2.18, 7.959], [-7.556, -0.001, 7.97], [-2.518, -0.003, 7.968], [-11.33, -2.174, 7.98], [-1.258, 2.18, 7.98], [-8.81, 2.187, 7.976], [-10.069, 0.006, 7.98], [-5.036, 2.905, 8.46], [-6.296, 0.723, 8.468], [-3.776, 0.726, 8.466], [-2.519, 2.905, 8.479], [-7.55, -1.453, 8.48], [-10.069, -1.448, 8.483], [-1.263, 0.726, 8.487], [-8.808, 0.733, 8.486], [-0.001, 2.913, 8.482], [-5.034, 2.907, 10.016], [-6.289, 0.732, 10.024], [-3.781, 0.731, 10.023], [-7.546, -1.443, 10.048], [-2.522, 2.916, 10.048], [-10.07, -1.441, 10.053], [-1.26, 0.738, 10.063], [0.002, 2.919, 10.052], [-8.808, 0.739, 10.061], [-5.035, 1.461, 10.505], [-6.272, -0.717, 10.524], [-3.796, -0.717, 10.524], [-7.527, 1.463, 10.544], [-2.542, 1.461, 10.544], [-8.796, -0.722, 10.556], [-10.066, 1.462, 10.558], [-0.002, 1.462, 10.56], [-1.273, 3.639, 10.557], [-0.176, 2.733, 12.491], [-9.921, -1.629, 12.486], [-5.04, 0.5, 12.516], [-1.779, 0.533, 12.532], [-6.679, 2.692, 12.542], [-8.305, 0.527, 12.527], [-3.395, 2.702, 12.547], [-5.037, 2.678, 14.692], [-6.665, 0.504, 14.706], [-3.411, 0.513, 14.71], [-9.901, 0.571, 14.707], [-0.184, 0.574, 14.715], [-8.289, 2.715, 14.707], [-1.791, 2.722, 14.722], [-1.809, 0.553, 16.956], [-3.429, 2.717, 16.948], [-5.046, 0.521, 16.938], [-6.666, 2.701, 16.939], [-8.285, 0.532, 16.942], [-9.902, -1.631, 16.944], [-0.19, 2.74, 16.952], [-3.426, 0.563, 19.197], [-5.044, 2.727, 19.187], [-6.664, 0.53, 19.179], [-8.283, 2.703, 19.182], [-9.9, 0.533, 19.191], [-0.188, 0.55, 19.192], [-1.806, 2.743, 19.195]]}}, {"contact_face": "(100)", "contact_strains_percent": [1.7, -2.1], "area_angstrom2": 49.4, "formula": "C186Mo40", "electron_barrier_eV": 4.47, "hole_barrier_eV": 0.83, "interface_energy_J_per_m2": 3.47, "rough_electron_barriers_at_the_semiconductors_upper_and_lower_faces_from_the_field_in_its_middle_eV": [4.31, 4.62], "k_mesh": [6, 2, 1], "largest_force_eV_per_angstrom": 0.292, "relaxation_settled": true, "thickest_mixed_layer_angstrom": 0.0, "contact_atoms": 40, "contact_atoms_over_3.6_angstrom_from_the_semiconductors": 24, "structure_from_the_learned_potential": {"lattice_angstrom": [[0.0, 4.361, 0.0], [-11.33, -2.18, 0.0], [4.023, 0.7, 34.396]], "species": ["Mo", "Mo", "Mo", "Mo", "Mo", "Mo", "Mo", "Mo", "Mo", "Mo", "Mo", "Mo", "Mo", "Mo", "Mo", "C", "C", "C", "C", "C", "C", "C", "C", "C", "C", "C", "C", "C", "C", "C", "C", "C", "C", "C", "C", "C", "C", "C", "C", "C", "C", "C", "C", "C", "C", "C", "C", "C", "C", "C", "C", "C", "C", "C", "C", "C", "C", "C", "C", "C", "C", "C", "C", "C", "C", "C", "C", "C", "C", "C", "C", "C", "C", "C", "C", "C", "C", "C", "C", "C", "C", "C", "C", "C", "C", "C", "C", "C", "C", "C", "C", "C", "C", "C", "C", "C", "C", "C", "C", "C", "C", "C", "C", "C", "C", "C", "C", "C", "C", "C", "C", "C", "C", "C", "C", "C", "C", "C", "C", "C", "C", "C", "C", "C", "C", "C", "C", "C", "C", "C", "C", "C", "C", "C", "C", "C", "C", "C", "C", "C", "C", "C", "C", "C", "C", "C", "C", "C", "C", "C", "C", "C", "C", "C", "C", "C", "C", "C", "C", "C", "C", "C", "C", "C", "C", "C", "C", "C", "C", "C", "C", "C", "C", "C", "C", "C", "C", "C", "C", "C", "C", "C", "C", "C", "C", "C", "C", "C", "C", "C", "C", "C", "C", "C", "C", "C", "C", "C", "C", "C", "C", "Mo", "Mo", "Mo", "Mo", "Mo", "Mo", "Mo", "Mo", "Mo", "Mo", "Mo", "Mo", "Mo", "Mo", "Mo", "Mo", "Mo", "Mo", "Mo", "Mo", "Mo", "Mo", "Mo", "Mo", "Mo"], "cartesian_positions_angstrom": [[-6.295, 0.718, -13.84], [-1.77, 0.717, -13.843], [-10.822, 0.717, -13.844], [-8.558, -1.463, -13.833], [-4.032, 2.899, -13.84], [-1.781, 2.892, -12.245], [-10.805, -1.469, -12.238], [-4.027, 0.724, -12.236], [-8.56, 0.723, -12.232], [-6.292, 2.896, -12.201], [-4.17, 2.902, -10.619], [-8.409, -1.46, -10.616], [-6.288, 0.725, -10.606], [-1.556, 0.712, -10.564], [-11.028, 0.713, -10.563], [-4.027, 0.746, -10.038], [-8.554, 0.744, -10.036], [-10.608, -1.466, -10.037], [-1.973, 2.892, -10.035], [-3.81, 0.733, -8.511], [-8.777, 0.736, -8.511], [-7.571, 2.89, -8.511], [-5.009, 2.888, -8.514], [-10.155, -1.461, -8.508], [-2.432, 2.902, -8.51], [-6.293, 0.734, -8.456], [-1.276, 0.72, -8.417], [-11.312, 0.715, -8.417], [-6.289, -0.74, -8.036], [-8.819, -0.732, -8.016], [-3.765, 3.628, -8.008], [-10.066, 1.448, -7.976], [-2.523, 1.451, -7.975], [-5.048, 1.459, -7.958], [-7.538, 1.459, -7.959], [-1.228, 3.639, -7.92], [-0.028, 1.456, -7.917], [-6.293, -0.732, -6.436], [-8.826, -0.724, -6.433], [-3.764, 3.637, -6.43], [-7.548, 1.461, -6.415], [-10.062, 1.46, -6.417], [-5.032, 1.458, -6.412], [-2.526, 1.46, -6.416], [-1.251, 3.631, -6.387], [-0.003, 1.454, -6.387], [-7.552, 0.001, -5.929], [-5.035, -0.003, -5.928], [-10.071, 0.005, -5.902], [-8.81, 2.184, -5.909], [-6.291, 2.185, -5.907], [-2.516, 0.004, -5.908], [-3.774, 2.188, -5.91], [-11.323, 2.181, -5.888], [-1.263, 2.178, -5.887], [-7.557, -0.004, -4.378], [-10.067, 0.006, -4.364], [-2.523, -0.001, -4.367], [-8.807, 2.184, -4.367], [-6.293, 2.184, -4.368], [-5.032, -0.003, -4.378], [-3.78, 2.184, -4.37], [-11.328, 2.182, -4.358], [-1.264, 2.179, -4.356], [-5.035, 2.908, -3.856], [-2.522, 2.906, -3.853], [-3.778, 0.731, -3.856], [-0.0, 2.908, -3.851], [-1.263, 0.726, -3.85], [-8.809, 0.728, -3.855], [-10.068, -1.451, -3.854], [-6.294, 0.726, -3.866], [-7.549, -1.453, -3.854], [-5.036, 2.907, -2.313], [-2.518, 2.907, -2.313], [-3.777, 0.727, -2.313], [0.0, 2.907, -2.313], [-1.259, 0.727, -2.313], [-8.812, 0.727, -2.313], [-10.071, -1.454, -2.313], [-6.294, 0.727, -2.313], [-7.553, -1.454, -2.313], [-3.777, -0.727, -1.799], [-1.259, 3.634, -1.799], [-2.518, 1.454, -1.799], [-10.071, 1.454, -1.799], [0.0, 1.454, -1.799], [-7.553, 1.454, -1.799], [-8.812, -0.727, -1.799], [-5.036, 1.454, -1.799], [-6.294, -0.727, -1.799], [-3.777, -0.727, -0.257], [-1.259, 3.634, -0.257], [-2.518, 1.454, -0.257], [-10.071, 1.454, -0.257], [0.0, 1.454, -0.257], [-7.553, 1.454, -0.257], [-8.812, -0.727, -0.257], [-5.036, 1.454, -0.257], [-6.294, -0.727, -0.257], [-2.518, 0.0, 0.257], [0.0, 4.361, 0.257], [-1.259, 2.18, 0.257], [-8.812, 2.18, 0.257], [-10.071, 0.0, 0.257], [-6.294, 2.18, 0.257], [-7.553, 0.0, 0.257], [-3.777, 2.18, 0.257], [-5.036, 0.0, 0.257], [-2.518, 0.0, 1.799], [0.0, 4.361, 1.799], [-1.259, 2.18, 1.799], [-8.812, 2.18, 1.799], [-10.071, 0.0, 1.799], [-6.294, 2.18, 1.799], [-7.553, 0.0, 1.799], [-3.777, 2.18, 1.799], [-5.036, 0.0, 1.799], [-1.259, 0.727, 2.313], [-10.071, -1.454, 2.313], [0.0, 2.907, 2.313], [-7.553, -1.454, 2.313], [-8.812, 0.727, 2.313], [-5.036, 2.907, 2.313], [-6.294, 0.727, 2.313], [-2.518, 2.907, 2.313], [-3.777, 0.727, 2.313], [-1.256, 0.721, 3.854], [-10.071, -1.449, 3.853], [0.005, 2.906, 3.853], [-7.555, -1.454, 3.855], [-8.808, 0.732, 3.854], [-5.038, 2.904, 3.86], [-6.289, 0.726, 3.858], [-2.52, 2.898, 3.854], [-3.778, 0.721, 3.856], [-0.002, 1.454, 4.369], [-1.262, 3.626, 4.365], [-10.067, 1.457, 4.368], [-3.777, -0.733, 4.373], [-5.032, 1.45, 4.376], [-2.518, 1.445, 4.371], [-6.296, -0.729, 4.372], [-8.81, -0.721, 4.367], [-7.545, 1.454, 4.373], [-11.326, -0.723, 5.9], [-1.256, 3.637, 5.899], [-10.066, 1.458, 5.901], [-2.516, 1.457, 5.911], [-8.808, -0.723, 5.908], [-3.779, -0.728, 5.915], [-5.04, 1.456, 5.92], [-7.548, 1.454, 5.918], [-6.286, -0.724, 5.918], [-11.327, 2.182, 6.405], [-1.252, 2.184, 6.413], [-2.519, 0.002, 6.415], [-10.071, 0.005, 6.414], [-8.807, 2.184, 6.419], [-7.544, -0.002, 6.431], [-3.781, 2.179, 6.427], [-5.033, 0.003, 6.437], [-6.291, 2.184, 6.44], [-11.323, 2.182, 7.943], [-1.256, 2.183, 7.955], [-2.522, 0.001, 7.955], [-10.071, 0.004, 7.955], [-8.809, 2.178, 7.958], [-7.544, 0.003, 7.982], [-3.774, 2.182, 7.976], [-5.041, 0.003, 7.997], [-6.293, 2.186, 8.001], [-1.256, 0.722, 8.449], [-10.067, -1.454, 8.446], [-8.81, 0.724, 8.455], [-2.514, 2.91, 8.453], [0.002, 2.915, 8.467], [-3.779, 0.728, 8.486], [-7.556, 2.909, 8.486], [-5.026, 2.912, 8.51], [-6.297, 0.736, 8.516], [-10.084, -1.462, 9.978], [-1.248, 0.714, 9.987], [-2.504, 2.909, 10.003], [-8.826, 0.732, 10.008], [-3.766, 0.713, 10.049], [-7.567, 2.902, 10.049], [-11.332, 0.727, 10.069], [-5.023, 2.906, 10.124], [-6.309, 0.73, 10.123], [0.0, 1.435, 10.484], [-2.481, 1.449, 10.508], [-1.274, 3.635, 10.505], [-8.855, -0.732, 10.508], [-10.061, 1.463, 10.505], [-3.724, 3.627, 10.547], [-7.604, 1.455, 10.546], [-5.019, 1.444, 10.588], [-6.31, -0.732, 10.589], [-2.343, 1.42, 12.012], [-8.986, -0.758, 12.013], [-2.334, 3.611, 12.521], [-8.993, 1.433, 12.519], [-11.332, -0.768, 12.64], [-4.499, 1.403, 12.71], [-6.835, -0.776, 12.709], [-0.003, 3.596, 14.164], [-4.578, -0.772, 14.197], [-6.756, 1.409, 14.198], [-2.258, 1.412, 14.204], [-9.079, -0.768, 14.204], [-2.268, 3.598, 15.768], [-9.074, 1.418, 15.761], [-0.006, 1.416, 15.825], [-4.534, 1.412, 15.844], [-6.806, -0.768, 15.845], [-2.267, 1.415, 17.378], [-11.333, 1.416, 17.352], [-6.804, 1.413, 17.37], [-4.535, -0.767, 17.371], [-9.073, -0.766, 17.376], [-4.539, 1.415, 18.996], [-2.269, 3.596, 19.0], [-9.073, 1.415, 18.974], [-6.802, -0.766, 19.001], [-11.332, -0.764, 18.988]]}, "structure_relaxed_in_r2scan": {"lattice_angstrom": [[0.0, 4.361, 0.0], [-11.33, -2.18, 0.0], [4.052, 0.678, 34.318]], "species": ["Mo", "Mo", "Mo", "Mo", "Mo", "Mo", "Mo", "Mo", "Mo", "Mo", "Mo", "Mo", "Mo", "Mo", "Mo", "C", "C", "C", "C", "C", "C", "C", "C", "C", "C", "C", "C", "C", "C", "C", "C", "C", "C", "C", "C", "C", "C", "C", "C", "C", "C", "C", "C", "C", "C", "C", "C", "C", "C", "C", "C", "C", "C", "C", "C", "C", "C", "C", "C", "C", "C", "C", "C", "C", "C", "C", "C", "C", "C", "C", "C", "C", "C", "C", "C", "C", "C", "C", "C", "C", "C", "C", "C", "C", "C", "C", "C", "C", "C", "C", "C", "C", "C", "C", "C", "C", "C", "C", "C", "C", "C", "C", "C", "C", "C", "C", "C", "C", "C", "C", "C", "C", "C", "C", "C", "C", "C", "C", "C", "C", "C", "C", "C", "C", "C", "C", "C", "C", "C", "C", "C", "C", "C", "C", "C", "C", "C", "C", "C", "C", "C", "C", "C", "C", "C", "C", "C", "C", "C", "C", "C", "C", "C", "C", "C", "C", "C", "C", "C", "C", "C", "C", "C", "C", "C", "C", "C", "C", "C", "C", "C", "C", "C", "C", "C", "C", "C", "C", "C", "C", "C", "C", "C", "C", "C", "C", "C", "C", "C", "C", "C", "C", "C", "C", "C", "C", "C", "C", "C", "C", "C", "Mo", "Mo", "Mo", "Mo", "Mo", "Mo", "Mo", "Mo", "Mo", "Mo", "Mo", "Mo", "Mo", "Mo", "Mo", "Mo", "Mo", "Mo", "Mo", "Mo", "Mo", "Mo", "Mo", "Mo", "Mo"], "cartesian_positions_angstrom": [[-6.295, 0.708, -13.822], [-1.78, 0.709, -13.817], [-10.829, 0.704, -13.812], [-8.557, -1.475, -13.805], [-4.043, 2.887, -13.82], [-1.778, 2.889, -12.308], [-10.825, -1.478, -12.298], [-4.004, 0.707, -12.257], [-8.597, 0.709, -12.249], [-6.301, 2.881, -12.181], [-4.1, 2.894, -10.594], [-8.496, -1.467, -10.586], [-6.297, 0.712, -10.613], [-1.596, 0.705, -10.578], [-10.99, 0.702, -10.577], [-4.095, 0.73, -10.045], [-8.497, 0.735, -10.041], [-10.654, -1.481, -10.061], [-1.933, 2.871, -10.065], [-3.811, 0.73, -8.502], [-8.776, 0.731, -8.499], [-7.58, 2.893, -8.494], [-5.007, 2.892, -8.496], [-10.16, -1.47, -8.509], [-2.427, 2.892, -8.51], [-6.296, 0.744, -8.463], [-1.287, 0.719, -8.436], [-11.3, 0.716, -8.435], [-6.294, -0.732, -8.052], [-8.83, -0.733, -8.01], [-3.759, 3.628, -8.011], [-10.064, 1.447, -7.974], [-2.524, 1.448, -7.976], [-5.045, 1.456, -7.96], [-7.544, 1.459, -7.957], [-1.221, 3.64, -7.941], [-0.035, 1.458, -7.938], [-6.296, -0.729, -6.448], [-8.831, -0.724, -6.434], [-3.758, 3.633, -6.434], [-7.556, 1.461, -6.416], [-10.061, 1.463, -6.418], [-5.033, 1.459, -6.417], [-2.525, 1.458, -6.417], [-1.253, 3.631, -6.407], [-0.002, 1.452, -6.406], [-7.558, -0.0, -5.931], [-5.032, -0.004, -5.934], [-10.074, 0.008, -5.907], [-8.813, 2.188, -5.906], [-6.294, 2.185, -5.918], [-2.513, 0.002, -5.908], [-3.775, 2.183, -5.908], [-11.327, 2.182, -5.9], [-1.26, 2.182, -5.9], [-7.555, 0.005, -4.375], [-10.069, 0.004, -4.365], [-2.518, 0.002, -4.365], [-8.812, 2.188, -4.363], [-6.297, 2.185, -4.372], [-5.033, -0.002, -4.378], [-3.776, 2.184, -4.364], [-11.328, 2.181, -4.365], [-1.26, 2.181, -4.364], [-5.037, 2.907, -3.858], [-2.517, 2.908, -3.851], [-3.777, 0.727, -3.856], [0.0, 2.91, -3.851], [-1.258, 0.73, -3.851], [-8.813, 0.732, -3.855], [-10.073, -1.449, -3.851], [-6.291, 0.729, -3.863], [-7.552, -1.447, -3.857], [-5.036, 2.907, -2.313], [-2.518, 2.907, -2.313], [-3.777, 0.727, -2.313], [0.0, 2.907, -2.313], [-1.259, 0.727, -2.313], [-8.812, 0.727, -2.313], [-10.071, -1.454, -2.313], [-6.294, 0.727, -2.313], [-7.553, -1.454, -2.313], [-3.777, -0.727, -1.799], [-1.259, 3.634, -1.799], [-2.518, 1.454, -1.799], [-10.071, 1.454, -1.799], [0.0, 1.454, -1.799], [-7.553, 1.454, -1.799], [-8.812, -0.727, -1.799], [-5.036, 1.454, -1.799], [-6.294, -0.727, -1.799], [-3.777, -0.727, -0.257], [-1.259, 3.634, -0.257], [-2.518, 1.454, -0.257], [-10.071, 1.454, -0.257], [0.0, 1.454, -0.257], [-7.553, 1.454, -0.257], [-8.812, -0.727, -0.257], [-5.036, 1.454, -0.257], [-6.294, -0.727, -0.257], [-2.518, 0.0, 0.257], [0.0, 4.361, 0.257], [-1.259, 2.18, 0.257], [-8.812, 2.18, 0.257], [-10.071, 0.0, 0.257], [-6.294, 2.18, 0.257], [-7.553, 0.0, 0.257], [-3.777, 2.18, 0.257], [-5.036, 0.0, 0.257], [-2.518, 0.0, 1.799], [0.0, 4.361, 1.799], [-1.259, 2.18, 1.799], [-8.812, 2.18, 1.799], [-10.071, 0.0, 1.799], [-6.294, 2.18, 1.799], [-7.553, 0.0, 1.799], [-3.777, 2.18, 1.799], [-5.036, 0.0, 1.799], [-1.259, 0.727, 2.313], [-10.071, -1.454, 2.313], [0.0, 2.907, 2.313], [-7.553, -1.454, 2.313], [-8.812, 0.727, 2.313], [-5.036, 2.907, 2.313], [-6.294, 0.727, 2.313], [-2.518, 2.907, 2.313], [-3.777, 0.727, 2.313], [-1.26, 0.733, 3.853], [-10.069, -1.45, 3.853], [0.001, 2.908, 3.851], [-7.55, -1.45, 3.857], [-8.809, 0.728, 3.854], [-5.036, 2.91, 3.858], [-6.293, 0.728, 3.858], [-2.518, 2.912, 3.855], [-3.777, 0.727, 3.857], [0.001, 1.457, 4.366], [-1.258, 3.64, 4.362], [-10.069, 1.456, 4.361], [-3.779, -0.726, 4.372], [-5.036, 1.455, 4.369], [-2.521, 1.459, 4.368], [-6.293, -0.725, 4.375], [-8.809, -0.724, 4.37], [-7.55, 1.456, 4.369], [-11.331, -0.725, 5.905], [-1.262, 3.635, 5.902], [-10.072, 1.455, 5.9], [-2.518, 1.456, 5.911], [-8.811, -0.724, 5.913], [-3.777, -0.727, 5.919], [-5.032, 1.451, 5.919], [-7.55, 1.457, 5.915], [-6.293, -0.728, 5.924], [-11.332, 2.18, 6.41], [-1.258, 2.185, 6.418], [-2.52, 0.003, 6.421], [-10.072, 0.004, 6.416], [-8.811, 2.18, 6.416], [-7.549, 0.004, 6.427], [-3.779, 2.18, 6.43], [-5.037, -0.001, 6.438], [-6.287, 2.177, 6.434], [-11.331, 2.177, 7.948], [-1.254, 2.177, 7.961], [-2.52, -0.002, 7.962], [-10.074, 0.0, 7.96], [-8.814, 2.179, 7.956], [-7.55, 0.003, 7.98], [-3.775, 2.181, 7.983], [-5.038, -0.007, 8.002], [-6.297, 2.183, 7.996], [-1.257, 0.72, 8.455], [-10.075, -1.458, 8.45], [-8.814, 0.726, 8.453], [-2.512, 2.905, 8.456], [-0.0, 2.912, 8.474], [-3.777, 0.724, 8.486], [-7.561, 2.908, 8.483], [-5.032, 2.905, 8.512], [-6.296, 0.734, 8.508], [-10.089, -1.465, 9.988], [-1.241, 0.713, 9.993], [-2.501, 2.908, 10.021], [-8.824, 0.727, 10.021], [-3.759, 0.723, 10.057], [-7.572, 2.903, 10.051], [-11.328, 0.724, 10.08], [-5.026, 2.91, 10.13], [-6.303, 0.726, 10.128], [0.001, 1.435, 10.5], [-2.473, 1.447, 10.515], [-1.264, 3.638, 10.506], [-8.855, -0.737, 10.513], [-10.064, 1.46, 10.502], [-3.736, 3.637, 10.53], [-7.589, 1.458, 10.526], [-5.017, 1.449, 10.582], [-6.317, -0.735, 10.584], [-2.287, 1.404, 12.045], [-9.04, -0.788, 12.04], [-2.287, 3.573, 12.546], [-9.034, 1.384, 12.528], [-11.318, -0.788, 12.648], [-4.482, 1.369, 12.724], [-6.829, -0.812, 12.73], [0.011, 3.585, 14.172], [-4.55, -0.812, 14.206], [-6.762, 1.369, 14.202], [-2.267, 1.394, 14.227], [-9.042, -0.788, 14.22], [-2.263, 3.572, 15.77], [-9.049, 1.393, 15.753], [0.005, 1.391, 15.782], [-4.525, 1.382, 15.822], [-6.778, -0.8, 15.825], [-2.246, 1.388, 17.354], [-11.324, 1.388, 17.322], [-6.785, 1.382, 17.35], [-4.506, -0.791, 17.35], [-9.063, -0.791, 17.353], [-4.518, 1.386, 18.943], [-2.253, 3.564, 18.968], [-9.048, 1.383, 18.918], [-6.784, -0.793, 18.942], [-11.317, -0.796, 18.929]]}}], "run_times": ["structure search with the learned potential PET-MAD, 5 runs (118 to 248 atoms): 941 to 1,485 s each on 16 vCPUs (AMD EPYC, Intel Xeon).", "r²SCAN relaxation in our DFT code, 3 runs (226 to 248 atoms): 466 to 1,854 s each on 16 vCPUs (AMD EPYC, Intel Xeon).", "r²SCAN single point in our DFT code (248 atoms): 598 s on 16 vCPUs (AMD EPYC).", "r²SCAN single point in our DFT code, 2 runs (226 to 240 atoms): 109 to 151 s each on 16 vCPUs (AMD EPYC)."]}